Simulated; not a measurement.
{"formula": "NaCdSb", "space_group": "Pnma", "property": "Seebeck coefficient against doping and temperature", "of": {"carriers": "electrons"}, "method": {"name": "Boltzmann equation at a constant relaxation time, on r²SCAN's bands with spin–orbit coupling and without rVV10", "program": "The DFT code and BoltzTraP2 26.3.1", "known_error": "In our tests on 18 doped crystals with gaps under 1 eV in r²SCAN, it missed 76 measured coefficients by 24 μV/K in the median, and nine in ten by under 100. Our checks add no k-points between the lines that a note describes, so a value can occasionally be off by several times what they show, above all where many bands cross near an edge, as in a supercell."}, "notes": ["The undoped values hang on the gap, and the coefficient above all on the assumption that electrons and holes have the same relaxation time. At 300 K they hold only for a perfect crystal, since a real one's defects can outnumber so few carriers.", "Each mass is that of one parabolic band with as many electrons and the same conductivity or Seebeck coefficient. Those are of the electrons alone, and count the undoped crystal's own among them.", "While one sign of carrier conducts, the coefficient depends on how the relaxation time changes with energy, and not on its length. The second set of values has scattering in proportion to the density of states, which in doped crystals missed measurements by more, nearly always falling short, and sometimes had the wrong sign.", "Doping only moves the Fermi level in the static crystal's bands, which is crude at 10²¹ per cm³. Phonon drag and polarons are left out, and whether the crystal can be so doped or so heated isn't calculated.", "The remaining notes are on the crystal's structure and ground state.", "A real form can lie above another if it is made at high pressure or temperature. DFT can also misrank two forms, as r²SCAN puts rutile above anatase, and hcp Co above bcc.", "The ground state's two gaps alone don't show whether spin–orbit coupling has inverted the bands.", "With spin–orbit coupling a gap in r²SCAN+rVV10 is usually too narrow, unless the bands are inverted, so it needn't be nearer the real one than the gap without."], "caution": "Some of these results are doubtful; see the notes after them.", "structure": {"cell": {"a": 7.922, "b": 4.71, "c": 8.49}, "sites": [["Na", "4c", 0.0148, 0.25, 0.1806], ["Cd", "4c", 0.1495, 0.25, 0.5761], ["Sb", "4c", 0.2747, 0.25, 0.8943]], "relaxed_in": "r²SCAN+rVV10", "starting_structure": "a calculated one from the Materials Project"}, "values": {"net_doping_per_cm3": [1e+18, 1e+19, 1e+20, 1e+21], "seebeck_coefficient_microvolt_per_K": {"300 K": [-349, -172, -52, null], "600 K": [-233, -250, -113, -60], "900 K": [-161, -215, -169, -89]}, "seebeck_coefficient_with_scattering_by_density_of_states_microvolt_per_K": {"300 K": [-285, -113, -17, null], "600 K": [-239, -187, -41, 2], "900 K": [-175, -177, -73, 2]}, "seebeck_coefficient_by_axis_microvolt_per_K": {"a": {"300 K": [-306, -182, -109, null], "600 K": [275, -182, -197, -68], "900 K": [196, 72, -239, -100]}, "b": {"300 K": [-352, -173, -48, null], "600 K": [-284, -251, -104, -56], "900 K": [-208, -235, -156, -84]}, "c": {"300 K": [-348, -170, -52, null], "600 K": [-277, -253, -116, -62], "900 K": [-210, -243, -175, -91]}}, "conductivity_over_relaxation_time_1e18_per_ohm_m_s": {"300 K": [0.18, 1.7, 14, null], "600 K": [0.5, 1.6, 13, 74], "900 K": [1.8, 2.3, 12, 71]}, "conductivity_over_relaxation_time_by_axis_1e18_per_ohm_m_s": {"a": {"300 K": [0.0093, 0.081, 1.3, null], "600 K": [0.13, 0.13, 1.6, 21], "900 K": [0.63, 0.53, 1.8, 20]}, "b": {"300 K": [0.29, 2.8, 22, null], "600 K": [0.74, 2.6, 20, 92], "900 K": [2.5, 3.5, 17, 90]}, "c": {"300 K": [0.25, 2.3, 18, null], "600 K": [0.63, 2.2, 17, 110], "900 K": [2.2, 3.0, 16, 100]}}, "undoped_seebeck_coefficient_microvolt_per_K": {"300 K": -279, "600 K": -189, "900 K": -152}, "undoped_seebeck_coefficient_with_scattering_by_density_of_states_microvolt_per_K": {"300 K": -316, "600 K": -228, "900 K": -173}, "undoped_seebeck_coefficient_by_axis_microvolt_per_K": {"a": {"300 K": 514, "600 K": 317, "900 K": 207}, "b": {"300 K": -400, "600 K": -261, "900 K": -202}, "c": {"300 K": -416, "600 K": -250, "900 K": -203}}, "undoped_conductivity_over_relaxation_time_1e18_per_ohm_m_s": {"300 K": 0.014, "600 K": 0.44, "900 K": 1.7}, "undoped_conductivity_over_relaxation_time_by_axis_1e18_per_ohm_m_s": {"a": {"300 K": 0.006, "600 K": 0.15, "900 K": 0.64}, "b": {"300 K": 0.02, "600 K": 0.62, "900 K": 2.4}, "c": {"300 K": 0.017, "600 K": 0.53, "900 K": 2.1}}, "undoped_carriers_of_each_sign_per_cm3": {"300 K": 6e+16, "600 K": 2.1e+18, "900 K": 9.8e+18}, "fermi_level_above_the_conduction_band_bottom_eV": {"300 K": [-0.04, 0.04, 0.2, null], "600 K": [-0.09, -0.01, 0.18, 0.49], "900 K": [-0.08, -0.05, 0.14, 0.47]}, "conductivity_mass_in_electron_masses": {"300 K": [0.16, 0.16, 0.2, null], "600 K": [0.18, 0.18, 0.22, 0.38], "900 K": [0.21, 0.21, 0.24, 0.4]}, "seebeck_mass_in_electron_masses": {"300 K": [0.33, 0.35, 0.38, null], "600 K": [0.37, 0.38, 0.45, 1.0], "900 K": [0.45, 0.45, 0.53, 1.0]}, "highest_power_factor_over_relaxation_time_1e10_W_per_m_K2_s": {"300 K": null, "600 K": 27, "900 K": 56}, "doping_at_that_power_factor_per_cm3": {"300 K": null, "600 K": 1e+21, "900 K": 1e+21}, "seebeck_coefficient_at_that_power_factor_microvolt_per_K": {"300 K": null, "600 K": -60, "900 K": -89}, "with_a_coefficient_of_at_least_100_microvolt_per_K": {"highest_power_factor_over_relaxation_time_1e10_W_per_m_K2_s": {"300 K": 5.5, "600 K": 17, "900 K": 52}, "doping_at_that_power_factor_per_cm3": {"300 K": 2e+19, "600 K": 1e+20, "900 K": 7e+20}, "seebeck_coefficient_at_that_power_factor_microvolt_per_K": {"300 K": -128, "600 K": -101, "900 K": -101}}, "gap_of_these_bands_eV": 0.23}, "ground_state": {"method": "r²SCAN+rVV10", "program": "dft", "energy_above_hull_meV_per_atom": 10, "magnetic_order": "none"}, "notes_on_the_results": {"notes": ["The undoped crystal's own electrons and holes change the coefficient by 10 μV/K or more up to 10¹⁹ per cm³ at 600 K and up to 10¹⁹ at 900 K, and the second set's often at heavier doping and lower temperature too. Those values hang on the gap, and on giving electrons and holes the same relaxation time. r²SCAN usually makes a gap too narrow. HSE06 gives these bands a gap of 0.43 eV.", "The bands have a gap of 0.23 eV, against a gap of 0.41 eV without spin–orbit coupling.", "Within 0.3 eV of their bottom, the conduction bands have minima at Γ (one valley), at Γ (one valley, 0.16 eV higher) and at the zone-boundary point k = (0, 0.5, 0.5) (one valley, shared by 2 bands, 0.27 eV higher). Here k is in the reciprocal axes of the conventional cell. Valleys with a barrier of under 15 meV between them count as one. Where two bands cross, the interpolation can make the crossing look like a valley.", "The sums count the calculated bands' states within 1.2 eV of the band edges, with BoltzTraP2's limit on the Fermi function's argument (fd._FD_XMAX) set to 60. For the second set, our script finds the mean squared velocity at each energy in bins of 0.005 meV, on up to eight randomly shifted k-meshes.", "BoltzTraP2 interpolated the bands from 887 k-points that symmetry leaves distinct, and misses further points near the edges by about 1 meV. The crystal's lattice planes lie up to 8.5 Å apart, so each k-point near a band edge was put on a line of 16 across the zone, at right angles to those planes. As a check, the sums were repeated with lines of half as many, and with a Fourier series that is smoother from one line to the next, and on a coarser mesh of the interpolated bands, each time with other random shifts. That changes the given tables of Seebeck coefficients and conductivities by 3% or less, with a coefficient's size taken as at least 86 μV/K and at most 500. Any that it changes by over 5%, or doesn't give, is null, as is an axis's coefficient wherever its conductivity is. So is any mass or power factor that rests on one, or itself changes by over 10%, or whose best doping isn't settled.", "A null Seebeck coefficient at one doping is where the Fermi level would lie over 0.5 eV beyond the gap, which wasn't calculated.", "The values without an axis are for grains of all orientations side by side. It can conduct under 5% as well along a as it does at best, so the coefficient there is of little use, and a few carriers of the other sign can set it.", "The highest power factor is sought among the dopings of 10¹⁷ to 10²¹ per cm³ that give the coefficient the carriers' own sign, and leave the Fermi level within 0.5 eV of the gap. At 600 and 900 K it is still rising at one of those limits. At 600 and 900 K its coefficient is under 100 μV/K in size, so the carriers' own conduction of heat would leave a poor thermoelectric.", "The remaining notes are on the crystal's structure and ground state.", "The crystal lies 10 meV per atom above another structure of this formula, one from our own calculations in space group P6_3mc.", "In r²SCAN+rVV10, a gap as narrow as this crystal's is often half the real one, or less."]}, "run_times": {"this_property": ["r²SCAN single point, 2 runs (12 atoms): 10 s (45 k-points) and 18 s (128 k-points) on 4 vCPUs (AMD EPYC).", "r²SCAN single point with band energies (12 atoms, 72 k-points, bands at 102 k-points): 11 s on 16 vCPUs (AMD EPYC).", "r²SCAN single point with band energies (12 atoms, 72 k-points, bands at 4 k-points): 14 s on 4 vCPUs (AMD EPYC).", "r²SCAN+SOC single point with band energies, 4 runs (12 atoms, 60 k-points): from 19 s (bands at 35 k-points) to 40 s (bands at 109 k-points) on 16 vCPUs (AMD EPYC), summing to 1.9 min.", "r²SCAN+SOC single point with band energies, 3 runs (12 atoms, 60 k-points): from 88 s to 2.5 min (both of those: bands at 222 k-points) on 16 vCPUs (Intel Xeon), summing to 6.1 min.", "BoltzTraP2, band interpolation and Boltzmann transport, 4 runs (12 atoms, 9 bands): from 20 s (642 irreducible k-points) to 39 s (887 irreducible k-points) on 4 vCPUs, summing to 1.8 min.", "BoltzTraP2, band interpolation and search for valleys (12 atoms, 9 bands, 226 irreducible k-points): 10 s on 4 vCPUs (AMD EPYC).", "Together these used 2.4 vCPU-hours."]}}